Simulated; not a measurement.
{"formula": "Dy7Ir2Te2", "space_group": "Imm2", "property": "optical response and colour of a metal", "method": {"name": "r²SCAN", "program": "our DFT code", "known_error": "In our tests on 21 metals, its reflectance near 633 nm missed the measured one by 4 percentage points in the median, but by 19 to 28 in copper, TiN and AuAl₂, and in an earlier test by 38 in VN."}, "notes": ["The spectrum is that of independent particles, without local fields or spin–orbit coupling. The free electrons' damping isn't calculated, but taken as 0.1 eV. The transitions between bands are smeared by 0.1 eV, and their lifetimes, which would smooth peaks and dips, are left out.", "A reflectance is a flat surface's at normal incidence, and the colour is that of its mirror reflection in daylight. They and ε are means over polarisations. The film is free-standing and has that mean ε, and the sunlight is AM1.5G. The sphere is far smaller than the wavelength, and a value for a range is a mean over photon energy. The dip is the lowest clear local minimum from 390 to 750 nm, and its place is only rough.", "The 4f electrons of Dy are held in the core, so every transition from or to them is missing.", "The lowest plasmon is taken as the first energy at which ε₁ rises through zero with an ε₂ under 2, or under 5 if that zero is sharp. The strongest peak of energy loss can lie far higher. Over 8 eV ε₁ often grazes zero, so the plasmon can be many eV wide, and another zero could have counted. Its energy hasn't been tested against measurement.", "The remaining notes are on the crystal's structure and ground state.", "Dy is calculated as trivalent, with its 4f electrons held in the core, so their moment and levels are left out. Its PAW file is pslibrary's, regenerated with an added f projector that was set by agreement with VASP.", "The ground state's values with spin–orbit coupling are our DFT code's without it, plus the changes that VASP finds in r²SCAN, since our DFT code can't add it with our PAW files that hold 4f electrons in the core."], "values": {"unscreened_plasma_energy_of_free_electrons_eV": 1.38, "least_unscreened_plasma_energy_over_polarisations_eV": 0.86, "polarisation_of_plasmon_and_onset": "along a", "lowest_plasmon_eV": 15.0, "interband_onset_eV": null, "reflectance_percent": {"450 nm": 36, "550 nm": 40, "633 nm": 45, "650 nm": 46}, "permittivity_at_633_nm": {"ε1": 0.94, "ε2": 12}, "dip_in_reflectance": {"wavelength_nm": 480, "reflectance_percent": 35}, "interband_ε2": {"0.5 eV": 50, "0.75 eV": 35, "1 eV": 31, "1.25 eV": 27, "1.5 eV": 19, "2 eV": 12, "3 eV": 10, "5 eV": 7.9}, "colour_CIELAB": {"L*": 69, "a*": 4, "b*": 5, "C*": 7}, "sunlight_absorbed_by_an_opaque_piece_percent": 51, "daylight_through_a_10_nm_film_percent": 41, "width_of_hyperbolic_range_eV": 0.0, "absorption_of_a_small_sphere_in_water_um2_per_um3": {"400 to 700 nm": 18, "700 to 1350 nm": 6.4}, "mean_interband_ε2_from_800_to_2500_nm": 31}, "structure": {"cell": {"a": 3.947, "b": 15.701, "c": 9.436}, "sites": [["Dy", "2a", 0, 0, 0], ["Dy", "4d", 0, 0.131, 0.4147], ["Dy", "4d", 0, 0.3148, 0.625], ["Dy", "4d", 0, 0.3536, 0.2682], ["Ir", "4d", 0, 0.2394, 0.9271], ["Te", "2a", 0, 0, 0.6627], ["Te", "2b", 0, 0.5, 0.7605]], "relaxed_in": "r²SCAN", "starting_structure": "a calculated one from the Materials Project"}, "ground_state": {"method": "r²SCAN", "program": "our DFT code", "energy_above_hull_meV_per_atom": 0, "magnetic_order_without_4f_moments": "none"}, "notes_on_the_results": {"notes": ["The free electrons' plasma energy is 1.38 eV (2.0 along a, 0.9 along b and 1.0 along c). The plasmon is given for light polarised along a, where the crystal conducts best. That polarisation's ε₁ first rises through zero at 0.38 eV, but with an ε₂ of 57 that is too damped to count as a plasmon. The lowest zero that is sharp, or has little loss, is the plasmon at 15.00 eV.", "Up to 8 eV, the mean ε₂ of the transitions between bands has a local peak of 13 at 3.8 eV. For light polarised along a, the ε₂ of the transitions between bands is already over 1 at 0.3 eV, the lowest energy that is looked at, so no onset is given. A clear window, in which it stays under 1 just above the plasmon, is looked for only where the plasmon lies under 5 eV.", "At 633 nm, by axis, ε is −0.56 + 13i along a, 3.5 + 13i along b and −0.11 + 11i along c. Depending on the polarisation, it reflects 47% along a, 43% along b and 44% along c, a contrast of 5 points by the unrounded values.", "The absorption of a small sphere of it in water has no strong, clear peak between 0.5 and 5 eV, but rises to 57 μm² per μm³ by 5 eV. The sphere's plasmon needs ε₁ near −3.5 and a small ε₂.", "From 4.30 eV to 6.17 eV, ε₁ is negative for one polarisation and positive for another, and that is the widest of several such stretches. But to count as hyperbolic it has to be larger in size than ε₂ in both, and no such range is 0.05 eV wide. Within that stretch it comes nearest at 4.68 eV, where ε is −0.51 + 9.0i along a, −0.80 + 8.6i along b and 1.1 + 7.4i along c."]}, "run_times": {"this_property": ["Our DFT code, r²SCAN single point with independent-particle optics (11 atoms, 216 k-points, 126 empty bands): 61 min on 4 vCPUs (AMD EPYC)."]}}